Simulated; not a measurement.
{"fragment": "Ni", "formula": "Ni", "covered_by": "Al(CH3)*, 4 in the cell, or 4.3 a nm²", "face": "NiAl(110)", "about": "Part of a network of reactions for the thermal atomic layer deposition of NiAl on itself. The slab was cut from the crystal at rev-vdW-DF2's lattice (a = 2.881 Å), and is 6.2 Å thick, with its lowest 50% of atoms held and Al and Ni outermost. In rev-vdW-DF2 it had the lowest surface energy of 8 endings of 5 low-index faces that aren't polar, each in its smallest cell, at chemical potentials midway between those of the film's equilibria with its two neighbouring solids. In rev-vdW-DF2's tests of this slab with Cl, CO and an adatom, a finer k-mesh than the energies' moved an energy of adsorption by up to 0.02 eV (1.2%), a wider cell (where the site was the same) by 0.01 eV (1.1%), and more held layers by 0.04 eV (2.9%), where the percentages are of those energies' mean size.", "method": "Plane-wave PAW DFT in our DFT code. rev-vdW-DF2 made the structures and vibrations, from starts that learned potentials proposed, and r²SCAN+rVV10, optB88-vdW and RPBE are single points on those structures. optB88-vdW is close kin to rev-vdW-DF2, so their agreement shows little. RPBE has no dispersion, so it binds large fragments too weakly, to the slab and to each other. A star marks what is adsorbed. Energies are electronic, with no zero-point energy unless they say so. PET-MAD ran with D3 dispersion. The slab is Al32Ni32, with its lowest 32 atoms held, in a cell of 0.94 nm² by 25 Å, with a dipole correction. Its k-mesh is 2×2 shifted for structures and 3×3 for energies, which are extrapolated from a Gaussian smearing of 0.2 eV. Each energy had a search for lower electronic states. rev-vdW-DF2's also tested for a magnet, and the other methods have spin only where it found one. In a bond or a structure the slab's atoms are marked (s) and the layer's (l), and z is from the slab's highest atom under the layer alone. Atoms count as bonded within 1.22 times the sum of their covalent radii plus 0.1 Å, and hollows of different stacking aren't told apart. Wavenumbers are with the slab held still, so by the reduced mass the stretch of a bond to one of its atoms is too low, by up to about half where that atom is much the lighter. The layer is held still too, so the stretch of a heavy atom's bond to one of its light atoms can be several times too low. The layer's copies are spectators, and whatever the equation names is added to them. Every structure has that same count, which stay whole on the slab but are arranged anew, and its energy is taken against the layer alone, as its own search arranged it, which needn't be the lowest way. What is added can squeeze the spectators into the rest of a small cell, which can cost more than on a wide face at this coverage. Only a metal atom that is added, bare or in a complex, may bond to spectators, and not if one of its ligands is their like. Any other bond to one counts as another species, and so as another step. Whether such a layer would form, or last at a process's temperature, isn't tested here.", "the_layer_alone_in_rev-vdW-DF2": {"copies_by_their_bonds": {"Al to 2 Al and 2 Ni": 4}}, "known_errors": ["Against 9 binding energies of H, O and small molecules on Ru, Rh and Ir, derived from measurements, the mean absolute error was 0.33 eV (29% of the mean size) in rev-vdW-DF2, 0.49 (43%) in r²SCAN+rVV10, 0.33 (29%) in optB88-vdW and 0.29 (25%) in RPBE. In rev-vdW-DF2, all of them were too strong. RPBE's error is mostly that of NH₃ and two alkanes, which it binds too weakly or not at all. In rev-vdW-DF2, 7 differences between them of over 0.2 eV (0.61 on average) were 25% off, and 100% had the right sign. So rev-vdW-DF2 missed our pass mark (0.2 eV and 25%, with differences under 50% off and 85% right in sign). Trends between faces are barely tested. No measured case had a halogen, a precursor or a large ligand, or was on Mo or a compound.", "That check is of clean faces. Among spectators only two values were checked, water's binding among O on Ru and CO's barrier to burning among O on Rh (with 0.44 of a layer, against the measured 0.5), and the mean absolute error was 0.18 eV (20% of the mean size) in rev-vdW-DF2, 0.33 (37%) in r²SCAN+rVV10, 0.18 (21%) in optB88-vdW and 0.27 (30%) in RPBE. These are too few for a pass.", "A lower arrangement may exist. A fragment that is no step's reactant has seldom had such a start.", "Of 161 random states and tops on covered faces, a search twice as long from another seed found one lower by over 0.1 eV for 29 (18%), by 1.12 eV at most, and only a higher one for 25. It found one for 1 of the 2 that had none.", "In 14 random cases with no spin in the narrower cells, VASP's r²SCAN+rVV10 gave the saddles' heights over their two ends within 0.008 eV of this program's on average (1.0% of their mean size), and 0.04 eV at worst."], "search": "The learned potential PET-MAD relaxed 72 starts, and then 32 changes to the lowest. Another learned potential relaxed the lowest again. DFT relaxed 2 of the proposed structures.", "reaction": "Ni(solid) → Ni*", "its_energy_eV": {"covered": {"rev-vdW-DF2": -0.52, "r²SCAN+rVV10": -0.41, "optB88-vdW": -0.53, "RPBE": -0.52, "range": "0.12 eV, 24% of their mean size (0.12 eV without RPBE)", "signs": "agree"}, "clean": {"rev-vdW-DF2": 0.96, "r²SCAN+rVV10": 1.2, "optB88-vdW": 0.92, "RPBE": 0.87}}, "rise_from_the_clean_face_eV": {"rev-vdW-DF2": -1.48, "r²SCAN+rVV10": -1.61, "optB88-vdW": -1.44, "RPBE": -1.38, "range": "0.23 eV, 16% of their mean size (0.17 eV without RPBE)", "signs": "agree"}, "in_rev-vdW-DF2": {"bonded": "Ni to 2 Al and 2 Ni; Ni to a spectator's Al (×4)", "bonded_on_the_clean_face": "Ni to 2 Al and 2 Ni", "bonds_to_the_slab_Å": {"Ni1–Al(s)": [2.32, 2.32], "Ni1–Ni(s)": [2.64, 2.64]}, "bader_charge_e": -2.47, "work_function_eV": {"the_layer_alone": 4.22, "with_it": 4.53}, "wavenumbers_cm-1": "205 205 214", "to_the_nearest_spectators_Å": ["Ni1–Al(l) 2.44", "Ni1–Al(l) 2.44", "Ni1–Al(l) 2.44", "Ni1–Al(l) 2.44"], "structure_Å": "Ni1 0.00 0.00 1.52; Al(s) 0.88 1.24 -0.23; Al(s) -0.88 -1.24 -0.23; Ni(s) -1.72 1.22 -0.07; Ni(s) 1.72 -1.22 -0.07; Al(l) -2.40 -0.28 1.81; Al(l) 2.40 0.28 1.81; Al(l) 0.53 -2.36 1.81; Al(l) -0.53 2.36 1.81"}, "run_times": ["a search for a fragment's layers with the learned potential PET-MAD (119 atoms): 1,716 s on 16 vCPUs (AMD EPYC).", "anneals by molecular dynamics, and relaxations with a learned potential, and not DFT (84 atoms): 123 s on one shared H100.", "relaxations with a learned potential, and not DFT, 2 runs (84 to 85 atoms): 1 s each on one shared H100.", "rev-vdW-DF2 relaxation of a slab in our DFT code, 6 runs (84 to 85 atoms): 98 to 480 s each on 16 vCPUs (AMD EPYC, Intel Xeon).", "rev-vdW-DF2 single point on a slab in our DFT code, with a search for lower electronic states, 3 runs (84 to 85 atoms): 22 to 283 s each on 16 vCPUs (AMD EPYC, Intel Xeon).", "a search for a fragment's poses with the learned potential PET-MAD (65 atoms): 42 s on 16 vCPUs (AMD EPYC).", "a search for a fragment's poses among spectators with the learned potential PET-MAD (85 atoms): 380 s on 16 vCPUs (Intel Xeon).", "r²SCAN+rVV10 single point on a slab in our DFT code, with a search for lower electronic states, 2 runs (84 to 85 atoms): 84 to 119 s each on 16 vCPUs (AMD EPYC).", "optB88-vdW single point on a slab in our DFT code, with a search for lower electronic states, 2 runs (84 to 85 atoms): 40 to 77 s each on 16 vCPUs (AMD EPYC, Intel Xeon).", "RPBE single point on a slab in our DFT code, with a search for lower electronic states, 2 runs (84 to 85 atoms): 20 to 25 s each on 16 vCPUs (AMD EPYC).", "rev-vdW-DF2 force constants of an adsorbate by finite differences in our DFT code (85 atoms): 87 s on 16 vCPUs (Intel Xeon)."]}